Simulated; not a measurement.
{"formula": "ErZn3", "space_group": "Pnma", "property": "optical response and colour of a metal", "method": {"name": "r²SCAN", "program": "our DFT code", "known_error": "In our tests on 21 metals, its reflectance near 633 nm missed the measured one by 4 percentage points in the median, but by 19 to 28 in copper, TiN and AuAl₂, and in an earlier test by 38 in VN."}, "notes": ["The spectrum is that of independent particles, without local fields or spin–orbit coupling. The free electrons' damping isn't calculated, but taken as 0.1 eV. The transitions between bands are smeared by 0.1 eV, and their lifetimes, which would smooth peaks and dips, are left out.", "A reflectance is a flat surface's at normal incidence, and the colour is that of its mirror reflection in daylight. They and ε are means over polarisations. The film is free-standing and has that mean ε, and the sunlight is AM1.5G. The sphere is far smaller than the wavelength, and a value for a range is a mean over photon energy.", "The 4f electrons of Er are held in the core, so every transition from or to them is missing.", "The lowest plasmon is taken as the first energy at which ε₁ rises through zero with an ε₂ under 2, or under 5 if that zero is sharp. The strongest peak of energy loss can lie far higher. Over 8 eV ε₁ often grazes zero, so the plasmon can be many eV wide, and another zero could have counted. Its energy hasn't been tested against measurement.", "The remaining notes are on the crystal's structure and ground state.", "Er is calculated as trivalent, with its 4f electrons held in the core, so their moment and levels are left out. Its PAW file is pslibrary's, regenerated with an added f projector that was set by agreement with VASP."], "caution": "The crystal's structure or ground state is in some doubt; see the notes after the results.", "values": {"unscreened_plasma_energy_of_free_electrons_eV": 3.89, "least_unscreened_plasma_energy_over_polarisations_eV": 3.24, "polarisation_of_plasmon_and_onset": "along b", "lowest_plasmon_eV": 13.71, "interband_onset_eV": null, "reflectance_percent": {"450 nm": 55, "550 nm": 55, "633 nm": 57, "650 nm": 58}, "permittivity_at_633_nm": {"ε1": -2.9, "ε2": 20}, "interband_ε2": {"0.5 eV": 65, "0.75 eV": 40, "1 eV": 40, "1.25 eV": 31, "1.5 eV": 31, "2 eV": 20, "3 eV": 15, "5 eV": 7.0}, "plasmonic_quality_−ε1/ε2_at_633_nm": 0.14, "colour_CIELAB": {"L*": 79, "a*": 2, "b*": 0, "C*": 2}, "sunlight_absorbed_by_an_opaque_piece_percent": 39, "daylight_through_a_10_nm_film_percent": 22, "width_of_hyperbolic_range_eV": 0.0, "absorption_of_a_small_sphere_in_water_um2_per_um3": {"400 to 700 nm": 14, "700 to 1350 nm": 4.7}, "mean_interband_ε2_from_800_to_2500_nm": 39}, "structure": {"cell": {"a": 6.614, "b": 4.288, "c": 9.893}, "sites": [["Er", "4c", 0.2194, 0.25, 0.1624], ["Zn", "4c", 0.0828, 0.25, 0.853], ["Zn", "4c", 0.2806, 0.25, 0.4569], ["Zn", "4c", 0.4621, 0.25, 0.8958]], "relaxed_in": "r²SCAN", "starting_structure": "a calculated one from the Materials Project"}, "ground_state": {"method": "r²SCAN", "program": "our DFT code", "energy_above_hull_meV_per_atom": 0, "magnetic_order_without_4f_moments": "none"}, "notes_on_the_results": {"notes": ["The free electrons' plasma energy is 3.89 eV (3.9 along a, 4.4 along b and 3.2 along c). The plasmon is given for light polarised along b, where the crystal conducts best. That polarisation's ε₁ first rises through zero at 0.86 eV, but with an ε₂ of 40 that is too damped to count as a plasmon. The lowest zero that is sharp, or has little loss, is the plasmon at 13.71 eV.", "For light polarised along b, the ε₂ of the transitions between bands is already over 1 at 0.3 eV, the lowest energy that is looked at, so no onset is given. A clear window, in which it stays under 1 just above the plasmon, is looked for only where the plasmon lies under 5 eV.", "At 633 nm, depending on the polarisation, it reflects 54% along a, 59% along b and 58% along c, a contrast of 5 points.", "The absorption of a small sphere of it in water has no strong, clear peak between 0.5 and 5 eV, but rises to 76 μm² per μm³ by 5 eV. The sphere's plasmon needs ε₁ near −3.5 and a small ε₂.", "From 1.95 eV to 3.30 eV, ε₁ is negative for one polarisation and positive for another, and that is the widest of several such stretches. But to count as hyperbolic it has to be larger in size than ε₂ in both, and no such range is 0.05 eV wide. Within that stretch it comes nearest at 2.36 eV, where ε is 3.1 + 18i along a, −2.3 + 12i along b and −8.5 + 27i along c.", "The remaining notes are on the crystal's structure and ground state.", "Learned potentials relaxed some other structures of this formula and put them higher, and DFT didn't calculate them, so one may still be lower."]}, "run_times": {"this_property": ["Our DFT code, r²SCAN single point with independent-particle optics (16 atoms, 210 k-points, 103 empty bands): 66 min on 4 vCPUs (AMD EPYC)."]}}